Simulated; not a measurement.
{"material": "amorphous In₉₁Sn₉ oxide", "family": "amorphous oxide semiconductors", "design": {"base": "In", "second": "Sn", "second_percent": 9, "third": null, "third_percent": 0, "fourth": null, "fourth_percent": 0}, "nominal_atomic_percent": {"In": 35.76, "O": 60.71, "Sn": 3.54}, "method": "One cell of this glass, which learned potentials quenched from the melt and DFT then relaxed. One cell's values scatter about the glass's. Springs kept the hot anions from pairing. So fast a quench leaves more disorder than a real glass has, and the composition may really crystallise or unmix. VASP then calculated the cells in r²SCAN+rVV10 at one k-point, without spin. A cell counts as relaxed if no force is over 0.15 eV/Å. A learned potential proposes how the ions follow a strain or a field, and directions in which it slides are pinned. That can leave one cell's modulus a fifth too high. The moduli are Voigt's averages, an upper bound. Neighbours are counted within 1.32 times the cation's usual distance to its three nearest anions, and their means are over the cations. The mean bond length averages each kind of bond's median. The formation energy is from the elements' crystals and molecules, whose runs had their own cutoff and k-meshes, with no correction. The electrons' responses are plain r²SCAN's. ε∞ is from our DFT code, by perturbation theory on a 3×3×3 mesh, with the cells as VASP had relaxed them. The ions' part of κ is VASP's, with Born charges from a finite field at one k-point. The spectrum is VASP's, of independent electrons on a 3×3×3 mesh, with the empty bands raised by HSE06's shift. Tauc's line is fitted where α is 30,000 to 200,000 per cm, and no gap is given where it ends well below the cells' lowest transitions. The index is at 633 nm, from our DFT code's ε∞, with that spectrum's dispersion.", "check_against_measurements": {"summary": "Against measurements on dense films and bulk glasses of oxides and oxynitrides, this method's mean error, and its root-mean-square error in a change, were: density 1% low and 5% (45 cases); Young's modulus 18% low and 21% (29 cases); index 1% high and 3% (34 cases); dielectric constant κ 3% low and 37% (76 cases); Tauc gap 13% low and 23% (31 cases, and 1 with no value). Over amorphous materials of all sorts, they were 1% high and 2% for 50 bond lengths, and 1% high and 13% for 53 coordination numbers. No formation energy or thermal conductivity was compared. Those cases had ε∞ from VASP's finite field at one k-point, so the index and κ with our DFT code's ε∞ haven't been compared with measurements.", "properties": {"density": {"bar": "met", "least_change_taken_as_resolved": "12%"}, "Young's modulus": {"bar": "missed, with an error in a change of 21% (23% among films), against a bar of 11% and 64% for predicting no change", "least_change_taken_as_resolved": "26%"}, "refractive index": {"bar": "missed, with an error in a change of 4.1% among films, against a bar of 3.5% and 19% for predicting no change", "least_change_taken_as_resolved": "7%"}, "dielectric constant κ": {"bar": "missed, with an error in a change of 37% (45% among films), against a bar of 15% and 90% for predicting no change", "least_change_taken_as_resolved": "57%"}, "mean bond length": {"bar": "missed, with an error in a change of 2.7% among films, against a bar of 2% and 22% for predicting no change", "least_change_taken_as_resolved": "4%"}, "mean coordination number": {"bar": "missed, with an error in a change of 13% (15% among films), against a bar of 10% and 69% for predicting no change", "least_change_taken_as_resolved": "17%"}}}, "atoms_in_the_cell": {"In": 36, "O": 62, "Sn": 4}, "density_g_per_cm3": 6.86, "youngs_modulus_gpa": 110.771, "mean_coordination": 5.675, "mean_bond_length_angstrom": 2.149, "formation_energy_ev_per_atom": -1.784, "static_dielectric_constant": 16.301, "refractive_index": 2.192, "bulk_modulus_gpa": 116.448, "shear_modulus_gpa": 41.287, "electronic_dielectric_constant": 4.495, "hse06_gap_between_levels_at_gamma_ev": 2.189, "failures": [], "structure_from_the_learned_potential": {"cubic_cell_side_angstrom": 11.083, "positions_angstrom": {"In": [[7.586, 7.411, 0.641], [4.938, 10.447, 0.99], [3.468, 3.962, 5.349], [5.58, 2.839, 3.135], [0.908, 1.225, 7.14], [4.679, 5.763, 2.167], [8.959, 10.44, 6.447], [3.683, 0.331, 3.959], [8.481, 4.647, 9.598], [6.722, 5.973, 5.03], [8.286, 1.827, 0.758], [8.461, 4.862, 2.848], [9.788, 10.234, 9.759], [2.512, 7.142, 7.672], [4.129, 8.587, 4.397], [7.047, 9.328, 3.62], [8.504, 1.324, 3.834], [1.652, 6.248, 4.227], [0.29, 11.049, 2.15], [5.332, 2.456, 11.08], [2.017, 10.464, 10.052], [0.054, 4.991, 1.036], [0.128, 2.24, 9.985], [10.922, 7.277, 9.429], [7.617, 1.505, 8.701], [4.639, 7.833, 10.064], [2.727, 5.09, 10.211], [5.802, 1.447, 6.04], [4.445, 9.975, 7.543], [0.829, 4.265, 7.311], [9.958, 6.881, 6.213], [1.964, 7.857, 1.32], [5.629, 4.839, 8.269], [3.724, 2.054, 8.495], [1.202, 9.299, 5.747], [2.572, 2.095, 1.213]], "O": [[9.387, 6.21, 8.382], [4.216, 2.155, 4.7], [6.446, 0.743, 0.486], [2.346, 9.889, 4.059], [4.164, 1.125, 2.094], [1.748, 2.845, 8.635], [8.401, 8.713, 2.159], [5.068, 4.827, 4.133], [6.956, 6.156, 9.838], [10.011, 3.849, 10.711], [3.674, 6.506, 0.46], [8.585, 10.362, 4.458], [3.647, 1.134, 10.484], [3.012, 9.553, 0.652], [1.44, 1.483, 3.075], [5.135, 9.859, 3.003], [4.428, 3.754, 9.696], [8.597, 8.345, 6.764], [0.425, 0.337, 8.955], [5.866, 8.607, 0.426], [8.319, 10.625, 8.352], [10.423, 4.854, 5.93], [1.025, 6.526, 11.017], [2.335, 5.608, 6.11], [1.526, 2.803, 5.829], [4.038, 6.225, 8.78], [6.504, 1.218, 4.035], [0.145, 7.765, 4.7], [1.636, 3.7, 0.315], [9.287, 1.149, 10.199], [7.59, 3.018, 2.317], [3.158, 8.956, 8.981], [4.971, 10.561, 5.615], [7.234, 2.993, 10.332], [10.338, 2.759, 7.749], [6.035, 7.84, 4.64], [0.493, 7.937, 7.379], [10.398, 3.902, 2.691], [5.602, 0.947, 8.122], [3.247, 7.133, 3.128], [5.873, 8.665, 8.484], [9.507, 0.815, 2.114], [3.141, 8.498, 6.246], [1.298, 5.69, 8.7], [10.003, 2.251, 4.906], [10.993, 10.831, 6.069], [6.683, 6.204, 7.091], [7.755, 4.134, 4.873], [2.864, 0.396, 7.491], [4.708, 3.397, 6.981], [0.6, 6.482, 2.489], [2.099, 4.267, 3.642], [4.522, 3.688, 1.527], [8.736, 8.287, 9.988], [8.839, 6.614, 4.202], [1.029, 0.846, 0.396], [7.653, 3.684, 7.905], [0.27, 9.039, 2.125], [7.948, 1.493, 6.449], [6.729, 6.022, 2.104], [9.333, 6.255, 1.356], [0.338, 9.11, 10.305]], "Sn": [[0.548, 3.03, 4.015], [10.021, 7.68, 2.847], [8.958, 3.359, 6.334], [7.586, 7.605, 8.363]]}}, "structure_relaxed_by_dft": {"cubic_cell_side_angstrom": 11.067, "positions_angstrom": {"In": [[7.572, 7.392, 0.639], [4.939, 10.444, 0.976], [3.461, 3.954, 5.345], [5.57, 2.83, 3.131], [0.912, 1.222, 7.132], [4.655, 5.75, 2.162], [8.943, 10.431, 6.44], [3.674, 0.328, 3.952], [8.478, 4.644, 9.578], [6.702, 5.965, 5.024], [8.296, 1.848, 0.758], [8.437, 4.857, 2.843], [9.785, 10.22, 9.758], [2.505, 7.133, 7.663], [4.108, 8.565, 4.375], [7.023, 9.327, 3.616], [8.5, 1.31, 3.83], [1.63, 6.239, 4.225], [0.308, 11.034, 2.157], [5.338, 2.458, 0.0], [2.026, 10.454, 10.043], [0.046, 4.985, 1.039], [0.142, 2.242, 9.983], [10.904, 7.273, 9.423], [7.608, 1.493, 8.7], [4.63, 7.82, 10.056], [2.728, 5.073, 10.191], [5.799, 1.442, 6.032], [4.441, 9.953, 7.524], [0.825, 4.267, 7.303], [9.935, 6.875, 6.203], [1.952, 7.85, 1.314], [5.625, 4.829, 8.259], [3.727, 2.042, 8.484], [1.2, 9.291, 5.746], [2.579, 2.114, 1.229]], "O": [[9.382, 6.191, 8.355], [4.208, 2.15, 4.695], [6.46, 0.747, 0.48], [2.32, 9.88, 4.042], [4.173, 1.129, 2.091], [1.759, 2.845, 8.626], [8.375, 8.696, 2.157], [5.056, 4.817, 4.126], [6.941, 6.149, 9.827], [9.986, 3.834, 10.711], [3.666, 6.495, 0.453], [8.588, 10.329, 4.446], [3.655, 1.107, 10.468], [3.025, 9.53, 0.645], [1.452, 1.488, 3.085], [5.111, 9.838, 2.986], [4.423, 3.745, 9.684], [8.571, 8.341, 6.744], [0.43, 0.333, 8.943], [5.877, 8.612, 0.408], [8.311, 10.598, 8.355], [10.416, 4.849, 5.9], [1.019, 6.514, 11.006], [2.326, 5.602, 6.102], [1.526, 2.803, 5.825], [4.038, 6.213, 8.759], [6.499, 1.201, 4.029], [0.127, 7.772, 4.699], [1.621, 3.692, 0.309], [9.289, 1.149, 10.19], [7.564, 3.02, 2.308], [3.15, 8.937, 8.964], [4.976, 10.541, 5.602], [7.23, 3.001, 10.314], [10.322, 2.772, 7.751], [6.015, 7.824, 4.618], [0.486, 7.939, 7.378], [10.373, 3.887, 2.689], [5.598, 0.935, 8.116], [3.221, 7.117, 3.115], [5.862, 8.657, 8.472], [9.517, 0.832, 2.11], [3.139, 8.479, 6.229], [1.294, 5.681, 8.694], [9.992, 2.243, 4.908], [10.974, 10.824, 6.056], [6.673, 6.2, 7.081], [7.737, 4.119, 4.867], [2.863, 0.384, 7.467], [4.708, 3.385, 6.972], [0.574, 6.468, 2.495], [2.096, 4.263, 3.627], [4.487, 3.681, 1.521], [8.746, 8.267, 9.968], [8.814, 6.602, 4.201], [1.043, 0.853, 0.405], [7.637, 3.68, 7.886], [0.262, 9.027, 2.119], [7.945, 1.48, 6.444], [6.703, 6.007, 2.092], [9.306, 6.24, 1.341], [0.354, 9.1, 10.316]], "Sn": [[0.545, 3.031, 4.015], [9.996, 7.678, 2.85], [8.945, 3.356, 6.323], [7.575, 7.604, 8.349]]}}, "run_times": ["melt and quench on the learned potential PET-MAD-S 1.6, 3 runs (102 atoms): 4,280 to 5,942 s each on 16 vCPUs (AMD EPYC, Intel Xeon).", "r²SCAN response to a field in our DFT code, 4 runs (99 to 102 atoms): 28 to 35 s each on one H100."]}